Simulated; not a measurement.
{"formula": "Hf4Ir3Zn", "space_group": "I4/mmm", "property": "orbital make-up of the electronic states", "method": {"name": "r²SCAN, with Löwdin's projections of the states", "program": "our DFT code", "known_error": "In our tests on 61 crystals, our DFT code and VASP agreed within 0.05 eV on a centre and 1 point on a share nine times in ten, but another choice of orbitals often changes a share by 10 to 60% of itself, and typically moves a centre by 0.1 eV, or by 0.3 for an early metal's d and 0.7 for a metal's p."}, "notes": ["Our DFT code projects the states on free atoms' orbitals, made orthogonal by Löwdin's method, and our own script averages over energy, so counts and shares are approximate.", "A shell's centre is the mean energy of the middle 80% of its filled states, over all its element's atoms, and its marks are the means around their 10% and 90% points. Its count includes its share of the bonds, so a formally empty shell has one too.", "In our tests against measurement (in arXiv:1505.05245 and arXiv:2007.11150), r²SCAN put the d states of Zn and Cd 1.6 to 3.2 eV too high.", "Energies are from the Fermi level, and states are counted down to −12 eV, or −17 for Hf 5d and Zn 3d. A shell may have gaps between its marks, so its centre is a mean and needn't be a level. Weight in a distant band can pull a mark far out, and the centre too.", "Densities of states are of both spins, and are converged to about 5%, except beside narrow peaks and in dips. Those at the Fermi level are averaged over about 0.1 eV, so beside a steep edge they take in its tail.", "The rest of the states lies in shells that aren't named, such as most elements' outer s, or in no orbital, as between the atoms. Most metals' empty p shells aren't projected on, so their neighbours' counts and shares take in part of that weight.", "These states are calculated without spin–orbit coupling, which would split Hf 5d and Ir 5d."], "values": {"filled_shells": {"Hf 5d": {"electrons_per_atom": 3.1, "centre_eV": -3.26, "lower_mark_eV": -5.7, "upper_mark_eV": -0.8}, "Ir 5d": {"electrons_per_atom": 8.0, "centre_eV": -3.51, "lower_mark_eV": -4.9, "upper_mark_eV": -1.8}, "Zn 3d": {"electrons_per_atom": 9.9, "centre_eV": -7.93, "lower_mark_eV": -8.0, "upper_mark_eV": -7.7}}, "states_at_the_fermi_level_per_eV_per_atom": 0.43, "mean_states_per_eV_per_atom_in_ranges_from_the_fermi_level": {"−1.5 to 0 eV": 0.48, "−0.3 to 0 eV": 0.44, "0 to 0.3 eV": 0.51, "0 to 1.5 eV": 0.87}, "shares_at_the_fermi_level_percent": {"Hf 5d": 50, "Ir 5d": 27, "the rest": 22}, "states_at_the_fermi_level_per_eV_per_atom_of_its_element": {"Hf 5d": 0.44, "Ir 5d": 0.32, "Zn 3d": 0.003}}, "structure": {"cell": {"a": 4.639, "c": 13.271}, "sites": [["Hf", "8g", 0, 0.5, 0.1252], ["Ir", "2a", 0, 0, 0], ["Ir", "4e", 0, 0, 0.2748], ["Zn", "2b", 0, 0, 0.5]], "relaxed_in": "r²SCAN", "starting_structure": "a calculated one from the Alexandria database"}, "ground_state": {"method": "r²SCAN", "program": "our DFT code", "energy_above_hull_meV_per_atom": 64, "magnetic_order": "none"}, "notes_on_the_results": {"notes": ["Within 1.5 eV of the Fermi level the density of states, per eV and atom and averaged over about 0.1 eV, is highest (1.29) at +1.40 eV. Within 1.5 eV of the Fermi level it is lowest (0.36) at −0.85 eV."]}, "run_times": {"this_property": ["Our DFT code, r²SCAN single point with density of states (8 atoms, 8×8×8 k-mesh, 15×15×15 k-mesh for the density of states): 21 s on 16 vCPUs (AMD EPYC)."]}}